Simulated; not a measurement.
{"material": "amorphous Ge₄₃Sb₂₅Se₃₂", "family": "selector and phase-change alloys", "design": {"base": "Ge", "second": "Sb", "second_percent": 25, "third": "Se", "third_percent": 32, "fourth": null, "fourth_percent": 0}, "nominal_atomic_percent": {"Ge": 43.0, "Sb": 25.0, "Se": 32.0}, "method": "One cell of this glass, which learned potentials quenched from the melt and DFT then relaxed. One cell's values scatter about the glass's. The melts were cooled under a load, which was chosen to bring six trial glasses near their measured densities. So fast a quench leaves more disorder than a real glass has, and the composition may really crystallise or unmix. VASP then calculated the cells in r²SCAN+rVV10 at one k-point, without spin. A cell counts as relaxed if no force is over 0.15 eV/Å. A learned potential proposes how the ions follow a strain or a field, and directions in which it slides are pinned. That can leave one cell's modulus a fifth too high. The moduli are Voigt's averages, an upper bound. Neighbours are counted within 0.4 Å of the sum of their covalent radii but not across four-membered rings, and their means are over the atoms. The mean bond length averages each kind of bond's median. The formation energy is from the elements' crystals and molecules, whose runs had their own cutoff and k-meshes, with no correction. The electrons' responses are plain r²SCAN's. The spectrum is of independent electrons on a finer mesh, with the empty bands raised by HSE06's shift. Tauc's line is fitted where α is 100,000 to 400,000 per cm. The index is at 1550 nm, from that spectrum alone. The index leaves out the defects' absorption, below the Tauc gap or under 0.25 eV in r²SCAN. A nearly gapless cell's index can be a fifth from the others'.", "check_against_measurements": {"summary": "Against measurements on chalcogenide films and glasses, this method's mean error, and its root-mean-square error in a change, were: density 3% low and 4% (32 cases, and 1 with no value); Young's modulus 14% low and 20% (32 cases); index 7% high and 11% (18 cases); dielectric constant κ 4% high and 24% (8 cases, and 2 with no value); Tauc gap 22% low and 29% (27 cases). Over amorphous materials of all sorts, they were 1% high and 2% for 50 bond lengths, and 1% high and 13% for 53 coordination numbers. Between like materials the Tauc gap did no better than predicting no change. There were too few cases to judge dielectric constant κ. No formation energy or thermal conductivity was compared.", "properties": {"density": {"bar": "met", "least_change_taken_as_resolved": "10%"}, "Young's modulus": {"bar": "missed, with an error in a change of 20%, against a bar of 13% and 44% for predicting no change", "least_change_taken_as_resolved": "22%"}, "refractive index": {"bar": "missed, with an error in a change of 11%, against a bar of 3.5% and 22% for predicting no change", "least_change_taken_as_resolved": "13%"}, "mean bond length": {"bar": "missed, with an error in a change of 2.7% among films, against a bar of 2% and 22% for predicting no change", "least_change_taken_as_resolved": "4%"}, "mean coordination number": {"bar": "missed, with an error in a change of 13% (15% among films), against a bar of 10% and 69% for predicting no change", "least_change_taken_as_resolved": "17%"}}, "failed": {"Tauc gap, between like materials": "an error in a change of 29%, against a bar of 9% and 24% for predicting no change"}}, "atoms_in_the_cell": {"Ge": 42, "Sb": 24, "Se": 31}, "density_g_per_cm3": 5.245, "youngs_modulus_gpa": 38.488, "mean_coordination": 3.134, "mean_bond_length_angstrom": 2.576, "formation_energy_ev_per_atom": -0.002, "refractive_index": 4.46, "tauc_gap_ev": 0.53, "bulk_modulus_gpa": 26.203, "shear_modulus_gpa": 15.331, "hse06_gap_between_levels_at_gamma_ev": 0.548, "failures": ["It gave no response to a field. Its ε∞ was very uneven or far too large, as a level in the gap can make it, and is left out."], "structure_from_the_learned_potential": {"cubic_cell_side_angstrom": 13.895, "positions_angstrom": {"Ge": [[7.447, 0.341, 4.794], [5.644, 1.229, 6.177], [2.372, 8.209, 4.441], [0.893, 1.916, 10.664], [1.059, 4.37, 4.021], [10.601, 2.559, 9.408], [9.757, 6.632, 13.864], [1.914, 1.554, 6.344], [10.44, 9.883, 0.71], [2.725, 6.301, 13.088], [2.141, 0.61, 0.768], [11.201, 2.952, 5.506], [9.51, 11.121, 4.35], [8.102, 5.513, 4.386], [0.586, 0.673, 4.498], [10.973, 13.423, 2.004], [11.407, 12.883, 10.403], [4.355, 5.703, 10.575], [7.06, 4.416, 8.809], [13.254, 12.67, 5.514], [11.785, 9.109, 9.296], [6.578, 4.887, 6.283], [9.084, 1.985, 13.078], [4.995, 3.349, 5.14], [13.238, 0.244, 11.758], [13.553, 7.937, 2.252], [3.243, 10.09, 0.863], [0.417, 6.686, 4.249], [0.51, 12.95, 13.605], [1.698, 4.718, 7.958], [6.73, 13.87, 12.145], [6.144, 8.823, 6.515], [0.374, 1.598, 8.252], [6.237, 13.339, 9.783], [2.639, 3.815, 5.804], [0.97, 7.177, 7.681], [12.934, 6.38, 0.389], [11.078, 13.078, 4.536], [10.593, 6.018, 10.658], [0.658, 4.929, 13.065], [10.934, 3.349, 11.953], [9.737, 0.936, 5.623]], "Sb": [[6.91, 1.65, 8.448], [13.463, 9.997, 5.509], [12.933, 2.612, 3.464], [5.89, 9.587, 3.971], [4.584, 7.882, 0.345], [7.529, 11.058, 9.232], [9.453, 0.395, 8.214], [1.047, 11.369, 9.616], [2.104, 9.508, 6.878], [3.624, 13.432, 6.556], [6.896, 0.531, 2.219], [0.753, 2.905, 0.816], [4.964, 9.072, 11.458], [8.526, 8.301, 4.178], [9.246, 2.156, 1.888], [3.614, 13.154, 9.42], [13.15, 13.121, 8.161], [7.543, 4.57, 1.95], [4.629, 6.975, 3.76], [2.326, 11.276, 12.523], [3.509, 1.592, 11.03], [4.248, 13.348, 13.35], [5.229, 2.94, 2.481], [1.352, 9.996, 2.716]], "Se": [[4.358, 4.578, 12.665], [7.156, 10.487, 11.771], [8.601, 5.54, 12.164], [12.42, 3.196, 7.781], [9.538, 4.608, 8.621], [10.397, 5.158, 5.015], [12.238, 1.703, 13.361], [6.205, 7.091, 10.223], [6.774, 2.355, 12.403], [11.1, 5.134, 1.31], [11.657, 7.744, 12.803], [9.05, 11.723, 1.998], [9.033, 13.459, 12.677], [12.896, 11.913, 1.252], [2.465, 0.114, 3.097], [4.909, 6.679, 6.464], [9.714, 8.307, 10.031], [11.466, 10.233, 7.254], [4.973, 11.596, 1.471], [0.209, 4.238, 10.811], [12.994, 6.788, 6.205], [8.409, 8.278, 0.968], [13.494, 7.518, 9.664], [8.395, 8.322, 6.859], [3.93, 4.161, 8.854], [2.376, 4.616, 2.042], [5.231, 10.207, 8.262], [7.537, 11.981, 5.57], [11.458, 8.887, 2.803], [12.613, 10.717, 10.972], [2.544, 7.216, 10.807]]}}, "structure_relaxed_by_dft": {"cubic_cell_side_angstrom": 13.866, "positions_angstrom": {"Ge": [[7.393, 0.349, 4.749], [5.592, 1.184, 6.197], [2.423, 8.279, 4.523], [0.753, 1.939, 10.51], [1.105, 4.413, 3.983], [10.622, 2.527, 9.433], [9.769, 6.632, 13.81], [1.862, 1.637, 6.376], [10.482, 9.84, 0.642], [2.873, 6.196, 13.232], [2.124, 0.406, 0.74], [11.183, 3.047, 5.445], [9.506, 11.142, 4.333], [8.027, 5.531, 4.425], [0.681, 0.759, 4.407], [10.832, 13.393, 1.842], [11.155, 13.234, 10.665], [4.365, 5.6, 10.591], [7.001, 4.269, 8.899], [13.239, 12.736, 5.294], [11.649, 9.179, 9.191], [6.585, 4.823, 6.376], [9.224, 1.915, 12.975], [4.935, 3.358, 5.248], [13.43, 0.051, 11.655], [13.592, 7.977, 2.242], [3.235, 9.934, 0.801], [0.475, 6.751, 4.272], [0.449, 12.735, 13.647], [1.49, 4.799, 8.008], [6.805, 13.617, 12.463], [6.134, 8.808, 6.526], [0.162, 1.6, 8.128], [6.233, 13.359, 9.985], [2.593, 3.907, 5.883], [1.029, 7.329, 7.773], [12.985, 6.403, 0.399], [11.018, 13.152, 4.355], [10.547, 5.981, 10.553], [0.761, 4.871, 13.146], [11.092, 3.353, 12.009], [9.699, 1.045, 5.526]], "Sb": [[6.962, 1.546, 8.439], [13.437, 10.08, 5.373], [12.949, 2.665, 3.361], [5.927, 9.514, 3.935], [4.753, 7.825, 0.411], [7.54, 11.14, 9.205], [9.571, 0.331, 8.118], [0.531, 11.811, 9.701], [2.083, 9.651, 6.858], [3.497, 13.399, 6.55], [6.852, 0.414, 2.119], [0.752, 2.729, 0.814], [5.046, 9.015, 11.427], [8.563, 8.254, 4.182], [9.197, 2.078, 1.826], [3.592, 13.187, 9.407], [12.694, 13.231, 7.873], [7.549, 4.492, 1.963], [4.634, 6.948, 3.819], [2.045, 10.905, 12.484], [3.367, 1.852, 10.771], [4.041, 13.02, 13.043], [5.257, 2.946, 2.581], [1.46, 10.013, 2.744]], "Se": [[4.587, 4.548, 12.703], [7.28, 10.353, 11.732], [8.623, 5.48, 12.135], [12.32, 3.319, 7.78], [9.434, 4.548, 8.613], [10.393, 5.226, 4.952], [12.381, 1.676, 13.423], [6.178, 6.994, 10.078], [6.945, 2.219, 12.292], [11.127, 5.142, 1.279], [11.677, 7.793, 12.796], [8.888, 11.757, 1.993], [9.406, 13.304, 12.606], [12.725, 11.831, 1.302], [2.639, 0.156, 3.098], [4.88, 6.666, 6.556], [9.643, 8.273, 10.006], [11.332, 10.132, 7.044], [4.973, 11.555, 1.15], [0.162, 4.291, 10.894], [13.067, 6.702, 6.29], [8.405, 8.269, 0.95], [13.51, 7.81, 9.729], [8.383, 8.262, 6.873], [3.79, 3.909, 8.95], [2.598, 4.386, 2.082], [5.248, 10.239, 8.253], [7.592, 11.976, 5.624], [11.458, 8.821, 2.739], [12.119, 10.885, 10.924], [2.588, 7.117, 10.922]]}}, "run_times": ["melt and quench on a learned NEP in LAMMPS, and an anneal on PET-MAD-S 1.6, 6 runs (97 to 103 atoms): 904 to 1,416 s each on 4 vCPUs (AMD EPYC).", "r²SCAN+rVV10 relaxation in VASP, 6 runs (97 to 103 atoms): 463 to 1,242 s each on 16 vCPUs (AMD EPYC, Intel Xeon).", "r²SCAN response to a field in VASP, 3 runs (97 to 103 atoms): 1,578 to 3,289 s each on 16 vCPUs (AMD EPYC, Intel Xeon).", "r²SCAN+rVV10 force constants in VASP, 3 runs (97 to 103 atoms): 327 to 607 s each on 16 vCPUs (AMD EPYC, Intel Xeon).", "r²SCAN+rVV10 elastic constants in VASP, 6 runs (97 to 103 atoms): 616 to 996 s each on 16 vCPUs (AMD EPYC, Intel Xeon).", "HSE06 levels in VASP, 4 runs (97 to 103 atoms): 123 to 214 s each on 16 vCPUs (AMD EPYC, Intel Xeon).", "r²SCAN optical spectrum in VASP, 4 runs (97 to 103 atoms): 277 to 616 s each on 16 vCPUs (AMD EPYC, Intel Xeon).", "r²SCAN response to a field in VASP, with no result: 83 s on 16 vCPUs (Intel Xeon)."]}